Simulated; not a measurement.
{"formula": "InGaAs2", "space_group": "P-4m2", "property": "electronic permittivity and Born charges", "method": {"name": "HSE06 perturbation theory, with the ions held, on the structure from r²SCAN+rVV10", "program": "dft", "known_error": "In our tests of HSE06 on 19 crystals without moments, the electronic permittivity was typically 2% from the measured one, and at worst 35% too low."}, "notes": ["The indices and the reflectance, at normal incidence, hold well below the gap and above the vibrations, and the polarisability is by Clausius and Mossotti's relation. A single permittivity is a mean over directions, and the single index and the reflectance follow from the mean electronic permittivity. The principal indices are listed lowest first, and the birefringence is their spread.", "Tensors have x along a and y in the plane of a and b, and a Born tensor is that of the atom at its site's listed position, with a row for each direction of the field.", "The structure's stability wasn't tested in HSE06."], "caution": "Some of these results are doubtful; see the notes after them.", "structure": {"cell": {"a": 4.136, "c": 5.898}, "sites": [["In", "1a", 0, 0, 0], ["Ga", "1c", 0.5, 0.5, 0.5], ["As", "2g", 0, 0.5, 0.2702]], "relaxed_in": "r²SCAN+rVV10", "starting_structure": "a calculated one from the Materials Project"}, "values": {"electronic_permittivity": 11.4, "refractive_index": 3.38, "principal_refractive_indices": [3.374, 3.379, 3.379], "birefringence": 0.005, "reflectance_below_the_gap": 0.295, "electronic_polarisability_Å3_per_formula_unit": 18.7, "electronic_permittivity_tensor": [[11.4, 0, 0], [0, 11.4, 0], [0, 0, 11.4]], "born_charges_e": [{"site": "In", "mean": 2.44, "tensor": [[2.34, 0, 0], [0, 2.34, 0], [0, 0, 2.66]]}, {"site": "Ga", "mean": 2.33, "tensor": [[2.47, 0, 0], [0, 2.47, 0], [0, 0, 2.05]]}, {"site": "As", "mean": -2.39, "tensor": [[-2.63, 0, 0], [0, -2.19, 0], [0, 0, -2.35]]}]}, "ground_state": {"method": "r²SCAN+rVV10", "program": "dft", "energy_above_hull_meV_per_atom": 23, "magnetic_order": "none"}, "notes_on_the_results": {"notes": ["Where the gap without exact exchange is narrow or closed, as it is here, HSE06's electronic permittivity can be far off.", "The remaining notes are on the crystal's structure and ground state.", "Another structure of this formula, one from Alexandria in space group I-42d, lies 15 meV per atom below the crystal.", "In r²SCAN+rVV10, a gap as narrow as this crystal's is often half the real one, or less."]}, "run_times": {"this_property": ["HSE06 single point (4 atoms, 72 k-points): 8 s on 16 vCPUs (AMD EPYC).", "HSE06 DFPT permittivity and Born charges with their ground state (4 atoms, 72 k-points): 2.6 min on 16 vCPUs (AMD EPYC).", "HSE06 DFPT permittivity and Born charges with their ground state (4 atoms, 432 k-points, 3,960-point non-uniform k-mesh for the field's response in a reduced basis, 3×3×3 k-mesh for the exact exchange in that response): 32 min on 32 vCPUs (Intel Xeon).", "Together these used 18 vCPU-hours."]}}